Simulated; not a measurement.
{"formula": "Ag6SeSCl2", "space_group": "P1", "property": "spin–orbit splittings at the band edges", "method": {"name": "r²SCAN with spin–orbit coupling", "program": "dft", "known_error": "In our tests on 11 semiconductors with no atom heavier than tellurium, r²SCAN's split-off energies were typically 5% under the measured ones (in Carrier and Wei, arXiv:cond-mat/0403409), while its gaps are usually too narrow, and its spin splittings have had only one test against measurement (Sakano et al., arXiv:1205.3005)."}, "notes": ["The bands, and so the gap, were made self-consistent with spin–orbit coupling, with no atom moved.", "Coordinates of k are in the reciprocal axes of the conventional cell.", "The remaining notes are on the crystal's structure and ground state.", "r²SCAN puts Cu's and Ag's filled d levels too high, so such a compound's gap is typically 0.6 to 1.1 eV too narrow, and can close."], "values": {"r²SCAN_gap_without_the_coupling_eV": 0.96, "r²SCAN_gap_with_the_coupling_eV": 0.94, "valence_top_at": "near k = (0.69, 0.35, 0.44)", "conduction_bottom_at": "Γ", "valence_spin_splitting_meV": 25, "conduction_spin_splitting_meV": 0, "conduction_spin_splitting_coefficient_α_eV_Å": 0.09}, "structure": {"cell": {"a": 6.557, "b": 6.599, "c": 6.759, "alpha": 64.02, "beta": 60.9, "gamma": 60.89}, "sites": [["Ag", "1a", 0, 0, 0], ["Ag", "1a", -0.0041, 0.4703, 0.5655], ["Ag", "1a", 0.4055, 0.491, 0.0571], ["Ag", "1a", 0.5067, 0.6518, 0.5482], ["Ag", "1a", 0.5366, 0.9057, 0.876], ["Ag", "1a", 0.8885, 0.2427, 0.3445], ["Se", "1a", 0.212, 0.7883, 0.3096], ["S", "1a", 0.7095, 0.2337, 0.7813], ["Cl", "1a", 0.4797, 0.0869, 0.4593], ["Cl", "1a", 0.975, 0.5627, 0.9581]], "relaxed_in": "r²SCAN", "starting_structure": "a calculated one from the Alexandria database"}, "ground_state": {"method": "r²SCAN", "program": "dft", "energy_above_hull_meV_per_atom": 20, "magnetic_order": "none"}, "notes_on_the_results": {"notes": ["Without the coupling, neither edge is a threefold level that lies clear of the other bands, so no split-off energy is given.", "Spins at the valence edge: the band's two branches lie 25 meV apart, with their spins roughly along [1 2 −1]. The edge is a valley away from the k-points at which time reversal makes them meet, so it has no linear coefficient. Of such points the band comes nearest to the edge at the zone-boundary point k = (0.5, 0.5, 0.5), 137 meV lower, near which its branches part by 2αk, with α of 0.15 eV Å roughly along [2 −2 −3], 0.11 roughly along [1 −3 2], and next to nothing at right angles to both.", "Spins at the conduction edge: the band's two branches lie within 1 meV of each other. Near Γ they part by 2αk, with a linear coefficient α of 0.09 eV Å across [0 2 1] and under 0.05 along it. The spins circle round the point at right angles to k, in Rashba's pattern. Their component along any one axis makes up at most 52% of their squared length, with each direction of k weighted by its splitting squared. Rashba's pattern makes up 85% of the spins' squared length, with the same weights."]}, "run_times": {"this_property": ["r²SCAN+SOC single point with band energies (10 atoms, 4×4×4 k-mesh, with a search for the band edges over many further k-points): 60 s on 16 vCPUs (Intel Xeon)."]}}